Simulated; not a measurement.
{"series": "N replaced by 3 X (3.0 per nm², or 1/4 for each (1×1) cell of the unreconstructed face), on bare VN(100)", "what_changes": "the halogen X", "about": "These values are gathered from the members' own records, and the series may have further members that aren't given here. A pair of members is compared in the methods that have both. The methods disagree on it if two put it in opposite orders, each by more than any stated margin, and it's otherwise too close to tell if one is within that margin. Signs are counted likewise. A percentage is null where the mean size is within the margin. Agreement between methods doesn't show that they're right.", "quantities": [{"quantity": "the mean energy of N(surface) + 3 HX(g) → 3 X(surface) + NH₃(g), in eV", "methods_and_checks": ["r²SCAN+rVV10, on the lowest structures that a search on learned potentials and DFT's relaxations found. A mean or a change counts from the starting surface. RPBE and rev-vdW-DF2 are single points on the r²SCAN+rVV10 structures and lattice, and of those only rev-vdW-DF2 has dispersion. The cell keeps the untreated lattice, so a modified layer can be strained. Energies have no zero-point, thermal or spin–orbit terms, and none is a barrier. These values haven't been checked against measurements."], "members": [{"member": "F", "note": "Back bonds broken in the cell, besides those of the atoms that were exchanged: 3. Added atoms that lie beneath a neighbour: 0. Atoms other than H, N, O, S and halogens that lie over 1.2 Å from the starting places that they best match: 1 V (up to 5.0 Å; 1 lifted by over 1.5 Å, and at most 2.2). New bonds among the surface's own atoms: 1 V–N. Its own record lists a doubt.", "r²SCAN+rVV10": -3.21, "RPBE": -1.66, "rev-vdW-DF2": -1.99}, {"member": "Cl", "note": "Back bonds broken in the cell, besides those of the atoms that were exchanged: 3. Added atoms that lie beneath a neighbour: 0. Atoms other than H, N, O, S and halogens that lie over 1.2 Å from the starting places that they best match: 1 V (up to 5.1 Å; 1 lifted by over 1.5 Å, and at most 2.2). New bonds among the surface's own atoms: 1 V–N. Its own record lists a doubt.", "r²SCAN+rVV10": -3.06, "RPBE": -1.44, "rev-vdW-DF2": -2.32}], "agreement": {"margin": 0.03, "all methods": {"on_each_member's_sign": {"agree": 2, "disagree": 0}, "on_each_pair's_order": {"agree": 0, "disagree": 1}}, "RPBE against r²SCAN+rVV10": {"on_each_member's_sign": {"agree": 2, "disagree": 0}, "on_each_pair's_order": {"agree": 1, "disagree": 0}, "mean_difference": 1.58, "mean_absolute_difference_as_percent_of_the_mean_size": 50.6, "mean_absolute_difference_in_changes_between_members_as_percent_of_their_mean_size": 46.7}, "rev-vdW-DF2 against r²SCAN+rVV10": {"on_each_member's_sign": {"agree": 2, "disagree": 0}, "on_each_pair's_order": {"agree": 0, "disagree": 1}, "mean_difference": 0.98, "mean_absolute_difference_as_percent_of_the_mean_size": 31.3, "mean_absolute_difference_in_changes_between_members_as_percent_of_their_mean_size": 320.0}}}, {"quantity": "the change of the work function, in eV", "methods_and_checks": ["r²SCAN+rVV10, on the lowest structures that a search on learned potentials and DFT's relaxations found. A mean or a change counts from the starting surface. RPBE and rev-vdW-DF2 are single points on the r²SCAN+rVV10 structures and lattice, and of those only rev-vdW-DF2 has dispersion. The cell keeps the untreated lattice, so a modified layer can be strained. Energies have no zero-point, thermal or spin–orbit terms, and none is a barrier. These values haven't been checked against measurements. A rebuilt layer's shift of levels depends on the structure that its search ended in, which all the methods share. In 76 such layers a second search moved it by a mean 22% (0.24 eV) in r²SCAN+rVV10, and by up to 2 eV, with a change of sign. It moved 78 plain overlayers' shifts by a mean 4%, and seven of those by 0.05 to 0.5 eV."], "members": [{"member": "F", "note": "Its own record lists a doubt.", "r²SCAN+rVV10": 0.5, "RPBE": 0.42, "rev-vdW-DF2": 0.31}, {"member": "Cl", "note": "Its own record lists a doubt.", "r²SCAN+rVV10": 1.66, "RPBE": 1.44, "rev-vdW-DF2": 1.21}], "agreement": {"margin": 0.03, "all methods": {"on_each_member's_sign": {"agree": 2, "disagree": 0}, "on_each_pair's_order": {"agree": 1, "disagree": 0}}, "RPBE against r²SCAN+rVV10": {"on_each_member's_sign": {"agree": 2, "disagree": 0}, "on_each_pair's_order": {"agree": 1, "disagree": 0}, "mean_difference": -0.15, "mean_absolute_difference_as_percent_of_the_mean_size": 13.9, "mean_absolute_difference_in_changes_between_members_as_percent_of_their_mean_size": 12.1}, "rev-vdW-DF2 against r²SCAN+rVV10": {"on_each_member's_sign": {"agree": 2, "disagree": 0}, "on_each_pair's_order": {"agree": 1, "disagree": 0}, "mean_difference": -0.32, "mean_absolute_difference_as_percent_of_the_mean_size": 29.6, "mean_absolute_difference_in_changes_between_members_as_percent_of_their_mean_size": 22.4}}}, {"quantity": "the energy to take off V(g), in eV", "methods_and_checks": ["r²SCAN+rVV10. Each value is one local removal from the lowest structure that a search found, with ligands from within 5 Å. What stays behind was only relaxed, so a value is an upper bound, and can jump by several eV between members with the atom that was within reach and how well its hole heals. All the methods share those structures, so their agreement doesn't make such a jump a trend in etching. None has been checked against a measurement. RPBE and rev-vdW-DF2 are single points on the r²SCAN+rVV10 structures and lattice, and of those only rev-vdW-DF2 has dispersion. The cell keeps the untreated lattice, so a modified layer can be strained. Energies have no zero-point, thermal or spin–orbit terms, and none is a barrier."], "members": [{"member": "F", "note": "Bonds cut: 3 V–N and 2 V–F. Its own record lists a doubt.", "r²SCAN+rVV10": 6.07, "RPBE": 5.2, "rev-vdW-DF2": 6.14}, {"member": "Cl", "note": "Bonds cut: 3 V–N and 1 V–Cl. Its own record lists a doubt.", "r²SCAN+rVV10": 6.18, "RPBE": 5.39, "rev-vdW-DF2": 6.44}], "agreement": {"margin": 0.03, "all methods": {"on_each_member's_sign": {"agree": 2, "disagree": 0}, "on_each_pair's_order": {"agree": 1, "disagree": 0}}, "RPBE against r²SCAN+rVV10": {"on_each_member's_sign": {"agree": 2, "disagree": 0}, "on_each_pair's_order": {"agree": 1, "disagree": 0}, "mean_difference": -0.83, "mean_absolute_difference_as_percent_of_the_mean_size": 13.6, "mean_absolute_difference_in_changes_between_members_as_percent_of_their_mean_size": 72.7}, "rev-vdW-DF2 against r²SCAN+rVV10": {"on_each_member's_sign": {"agree": 2, "disagree": 0}, "on_each_pair's_order": {"agree": 1, "disagree": 0}, "mean_difference": 0.165, "mean_absolute_difference_as_percent_of_the_mean_size": 2.7, "mean_absolute_difference_in_changes_between_members_as_percent_of_their_mean_size": 172.7}}}]}